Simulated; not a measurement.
{"series": "Exchange of hydroxide, oxide or water for C₆H₆O₂, to give M(III) with 1 × catecholate, at a net charge of 0", "what_changes": "the element M", "about": "These values are gathered from the members' own records, and the series may have further members that aren't given here. A pair of members is compared in the methods that have both. The methods disagree on it if two put it in opposite orders, each by more than any stated margin, and it's otherwise too close to tell if one is within that margin. Signs are counted likewise. A percentage is null where the mean size is within the margin. Agreement between methods doesn't show that they're right.", "quantities": [{"quantity": "log₁₀ K of exchange, with 12 outer waters", "methods_and_checks": ["Single points in def2-TZVPD and SMD water, with any CCSD(T) in a local approximation (DLPNO) and near its basis limit, on B3LYP-D4's structures and vibrations of the lowest forms that a learned potential proposed, at 25 °C. Any CCSD(T) has ωB97M-V's outer waters. All methods share their arrangements, which scatter by about 6 kJ/mol a solute, so small differences between members may be chance. We found too few measured constants of this sort to check it. As a rough guide, this is the check of our binding constants. Against 553 binding constants that were measured, or follow from measured constants, ωB97M-V's values with 12 outer waters were 2.5 powers of ten off on average (50% of their mean size), with a mean error of +1.8."], "members": [{"member": "B", "note": "[B(OH)₃] + C₆H₆O₂ ⇌ [B(C₆H₅O₂)(OH)₂] + H₂O.", "ωB97M-V": -1.9, "PBE0-D3(BJ)": -2.0, "r²SCAN-D4": -2.5, "CCSD(T)": -1.7}, {"member": "As", "note": "[As(OH)₃] + C₆H₆O₂ ⇌ [As(C₆H₄O₂)(OH)] + 2 H₂O. Its record lists a doubt.", "ωB97M-V": -1.0, "PBE0-D3(BJ)": -1.4, "r²SCAN-D4": -2.5, "CCSD(T)": 0.1}, {"member": "Sb", "note": "[Sb(OH)₃] + C₆H₆O₂ ⇌ [Sb(C₆H₄O₂)(OH)(H₂O)] + H₂O.", "ωB97M-V": 2.8, "PBE0-D3(BJ)": 2.4, "r²SCAN-D4": 2.2, "CCSD(T)": 2.8}], "agreement": {"margin": 0.5, "all methods": {"on_each_member's_sign": {"agree": 2, "disagree": 0, "too_close_to_tell": 1}, "on_each_pair's_order": {"agree": 2, "disagree": 0, "too_close_to_tell": 1}}, "PBE0-D3(BJ) against ωB97M-V": {"on_each_member's_sign": {"agree": 3, "disagree": 0}, "on_each_pair's_order": {"agree": 3, "disagree": 0}, "mean_difference": -0.3, "mean_absolute_difference_as_percent_of_the_mean_size": 15.8, "mean_absolute_difference_in_changes_between_members_as_percent_of_their_mean_size": 6.4}, "r²SCAN-D4 against ωB97M-V": {"on_each_member's_sign": {"agree": 3, "disagree": 0}, "on_each_pair's_order": {"agree": 2, "disagree": 0, "too_close_to_tell": 1}, "mean_difference": -0.9, "mean_absolute_difference_as_percent_of_the_mean_size": 47.4, "mean_absolute_difference_in_changes_between_members_as_percent_of_their_mean_size": 19.1}, "CCSD(T) against ωB97M-V": {"on_each_member's_sign": {"agree": 2, "disagree": 0, "too_close_to_tell": 1}, "on_each_pair's_order": {"agree": 3, "disagree": 0}, "mean_difference": 0.433, "mean_absolute_difference_as_percent_of_the_mean_size": 22.8, "mean_absolute_difference_in_changes_between_members_as_percent_of_their_mean_size": 23.4}}}, {"quantity": "log₁₀ K of exchange, with no outer waters", "methods_and_checks": ["Single points in def2-TZVPD and SMD water, with any CCSD(T) in a local approximation (DLPNO) and near its basis limit, on B3LYP-D4's structures and vibrations of the lowest forms that a learned potential proposed, at 25 °C. Each species' form was chosen by ωB97M-V, allowing for outer waters, and so needn't be its lowest without them, or in another method. We found too few measured constants of this sort to check it. As a rough guide, this is the check of our binding constants. Against 553 binding constants that were measured, or follow from measured constants, ωB97M-V's values with no outer waters were 9.3 powers of ten off on average (185% of their mean size), with a mean error of +9.3."], "members": [{"member": "B", "note": "[B(OH)₃] + C₆H₆O₂ ⇌ [B(C₆H₅O₂)(OH)₂] + H₂O.", "ωB97M-V": -4.1, "PBE0-D3(BJ)": -4.8, "r²SCAN-D4": -4.8, "LC-ωPBE-D3(BJ)": -4.4, "CCSD(T)": -4.0}, {"member": "As", "note": "[As(OH)₃] + C₆H₆O₂ ⇌ [As(C₆H₄O₂)(OH)] + 2 H₂O. Its record lists a doubt.", "ωB97M-V": 1.1, "PBE0-D3(BJ)": 0.8, "r²SCAN-D4": 0.5, "LC-ωPBE-D3(BJ)": 1.2, "CCSD(T)": 2.3}, {"member": "Sb", "note": "[Sb(OH)₃] + C₆H₆O₂ ⇌ [Sb(C₆H₄O₂)(OH)(H₂O)] + H₂O.", "ωB97M-V": 1.2, "PBE0-D3(BJ)": 1.4, "r²SCAN-D4": 1.6, "LC-ωPBE-D3(BJ)": 1.2, "CCSD(T)": 1.2}], "agreement": {"margin": 0.5, "all methods": {"on_each_member's_sign": {"agree": 2, "disagree": 0, "too_close_to_tell": 1}, "on_each_pair's_order": {"agree": 2, "disagree": 1}}, "PBE0-D3(BJ) against ωB97M-V": {"on_each_member's_sign": {"agree": 3, "disagree": 0}, "on_each_pair's_order": {"agree": 2, "disagree": 0, "too_close_to_tell": 1}, "mean_difference": -0.267, "mean_absolute_difference_as_percent_of_the_mean_size": 18.8, "mean_absolute_difference_in_changes_between_members_as_percent_of_their_mean_size": 17.0}, "r²SCAN-D4 against ωB97M-V": {"on_each_member's_sign": {"agree": 2, "disagree": 0, "too_close_to_tell": 1}, "on_each_pair's_order": {"agree": 2, "disagree": 0, "too_close_to_tell": 1}, "mean_difference": -0.3, "mean_absolute_difference_as_percent_of_the_mean_size": 26.6, "mean_absolute_difference_in_changes_between_members_as_percent_of_their_mean_size": 20.8}, "LC-ωPBE-D3(BJ) against ωB97M-V": {"on_each_member's_sign": {"agree": 3, "disagree": 0}, "on_each_pair's_order": {"agree": 2, "disagree": 0, "too_close_to_tell": 1}, "mean_difference": -0.0667, "mean_absolute_difference_as_percent_of_the_mean_size": 6.3, "mean_absolute_difference_in_changes_between_members_as_percent_of_their_mean_size": 7.5}, "CCSD(T) against ωB97M-V": {"on_each_member's_sign": {"agree": 3, "disagree": 0}, "on_each_pair's_order": {"agree": 2, "disagree": 0, "too_close_to_tell": 1}, "mean_difference": 0.433, "mean_absolute_difference_as_percent_of_the_mean_size": 20.3, "mean_absolute_difference_in_changes_between_members_as_percent_of_their_mean_size": 22.6}}}, {"quantity": "the product's shortest bond from the centre to that ligand, in Å", "methods_and_checks": ["B3LYP-D4 in C-PCM water, with no outer waters. Each species' form was chosen by ωB97M-V, allowing for outer waters, and so needn't be its lowest without them, or in another method."], "members": [{"member": "B", "note": "In [B(C₆H₅O₂)(OH)₂].", "B3LYP-D4": 1.379}, {"member": "As", "note": "In [As(C₆H₄O₂)(OH)].", "B3LYP-D4": 1.851}, {"member": "Sb", "note": "In [Sb(C₆H₄O₂)(OH)(H₂O)].", "B3LYP-D4": 2.059}]}]}